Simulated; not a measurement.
{"formula": "Ni8Ge2Si", "space_group": "C2/m", "property": "plasma frequency and Fermi velocity", "method": {"name": "r²SCAN", "program": "The DFT code and BoltzTraP2 26.3.1", "known_error": "In our tests on 28 metals, its plasma frequencies missed the measured ones by 13% in the median and were mostly too high, most of all in the magnets Fe and FeSn, at 1.7 and 2.6 times the measured."}, "notes": ["BoltzTraP2 interpolated the bands from 1318 irreducible k-points. The sums over the Fermi surface are at 300 K, without spin–orbit coupling. The plasma frequency is Drude's, unscreened. All electrons are taken to have one mean free path λ, which isn't calculated. Correlations that make electrons heavier are left out."], "values": {"plasma_frequency_eV": 4.06, "rms_fermi_velocity_1e5_m_per_s": 3.28, "resistivity_times_mean_free_path_1e-16_ohm_m2": 10.5, "lowest_plasma_frequency_eV": 3.56, "highest_plasma_frequency_eV": 4.38, "resistivity_times_mean_free_path_along_best_axis_1e-16_ohm_m2": 9.22, "resistivity_times_mean_free_path_along_worst_axis_1e-16_ohm_m2": 13.5}, "structure": {"cell": {"a": 12.792, "b": 3.682, "c": 5.487, "beta": 108.06}, "sites": [["Ni", "4i", 0.0896, 0, 0.4508], ["Ni", "4i", 0.1695, 0, 0.9287], ["Ni", "4i", 0.3384, 0, 0.7739], ["Ni", "4i", 0.4693, 0, 0.239], ["Ge", "4i", 0.3004, 0, 0.3293], ["Si", "2a", 0, 0, 0]], "relaxed_in": "r²SCAN", "starting_structure": "a calculated one from the Alexandria database"}, "ground_state": {"method": "r²SCAN", "program": "dft", "energy_above_hull_meV_per_atom": 76, "magnetic_order": "none"}, "notes_on_the_results": {"notes": ["The plasma frequency is 4.38 eV at 7° from the normal to the ab plane, 4.20 along b and 3.56 at 7° from a, with a root mean square of 4.06. On their own k-mesh, these sums have 0.66 states per eV and atom at the Fermi level.", "The resistivity times λ is 9.22 × 10⁻¹⁶ Ω m² at 8° from the normal to the ab plane, 9.75 along b and 13.5 at 8° from a, with a harmonic mean of 10.5.", "The remaining notes are on the crystal's structure and ground state.", "Another structure of this formula, one from Alexandria in space group Immm, lies 29 meV per atom below the crystal."]}, "run_times": {"this_property": ["r²SCAN single point with band energies, 6 runs (11 atoms, 392 k-points): from 21 s (bands at 320 k-points) to 48 s (bands at 659 k-points) on 16 vCPUs (Intel Xeon), summing to 3.0 min.", "BoltzTraP2, band interpolation and Boltzmann transport, 3 runs (11 atoms, 8 bands): from 5 s (176 irreducible k-points) to 10 s (1,318 irreducible k-points) on 4 vCPUs, summing to 23 s.", "Together these used 49 vCPU-minutes."]}}